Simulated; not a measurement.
{"formula": "Rb3SrPu2O9", "space_group": "Cm", "property": "effective masses", "method": {"name": "r²SCAN without spin–orbit coupling or phonons, as the bare bands' conductivity masses, averaged over each edge's carriers at 300 K", "program": "The DFT code and BoltzTraP2 26.3.1"}, "notes": ["A carrier's mass is the harmonic mean over directions.", "The distance to the next band is the least at one k-point, among the states within 0.1 eV of the edge.", "The moments are held in their order, which a real crystal may have lost at 300 K. Another order, even of nearly the same energy, can halve or double a heavy mass.", "Values are capped at 50 mₑ. A heavier mass is only rough, and the interpolation's noise can make it far too light.", "In reality an actinide's 5f bands are much changed by spin–orbit coupling and by correlation, which are left out, so the figures for any edge that is made of them are only a rough guide.", "The remaining notes are on the crystal's structure and ground state.", "A partly filled 5f shell has several states in r²SCAN, and a calculation can end in one that is up to 0.1 eV per atom above the lowest, with another gap and another ranking of the magnetic orders. An order of the 5f electrons can distort a crystal far more here than it really does: in our tests it strained a cubic one by 3.5%.", "r²SCAN puts the filled 5f levels of plutonium too high and the empty ones too low, so the real gap may be much wider than r²SCAN's, as it was by 1.5 to 2 eV in our tests of three dioxides.", "With spin–orbit coupling a gap in r²SCAN is usually too narrow, so it needn't be nearer the real one than the gap without.", "r²SCAN can choose the wrong magnetic order, or give one to a crystal that really has none."], "caution": "Some of these results are doubtful; see the notes after them.", "values": {"electron_mass_mₑ": 8.8, "electron_masses_by_direction_mₑ": {"along b": 3.7, "along a": 17, "along c": "over 50"}, "electron_density_of_states_mass_mₑ": 6.5, "effective_density_of_conduction_states_at_300_K_per_cm3": 4.1e+20, "distance_to_the_next_conduction_band_of_its_spin_eV": 0.07, "hole_mass_mₑ": 23, "hole_masses_by_direction_mₑ": {"along b": 7.8, "at 14° from [101]": "over 50", "at 21° from c": "over 50"}, "hole_density_of_states_mass_mₑ": 15, "effective_density_of_valence_states_at_300_K_per_cm3": 1.4e+21, "distance_to_the_next_valence_band_of_its_spin_eV": 0.83}, "structure": {"cell": {"a": 10.737, "b": 6.175, "c": 7.611, "beta": 90.41}, "sites": [["Rb", "2a", 0, 0, 0], ["Rb", "2a", 0.3305, 0, 0.6572], ["Rb", "2a", 0.6641, 0, 0.3375], ["Sr", "2a", 0.999, 0, 0.4969], ["Pu", "2a", 0.3293, 0, 0.1571], ["Pu", "2a", 0.6662, 0, 0.8419], ["O", "2a", 0.1759, 0, 0.3061], ["O", "2a", 0.5178, 0, 0.9936], ["O", "2a", 0.8102, 0, 0.6944], ["O", "4b", 0.0897, 0.2759, 0.6934], ["O", "4b", 0.2519, 0.25, 0.9961], ["O", "4b", 0.4033, 0.2238, 0.3042]], "relaxed_in": "r²SCAN", "starting_structure": "a calculated one from the Alexandria database"}, "ground_state": {"method": "r²SCAN", "program": "dft", "energy_above_hull_meV_per_atom": 29, "magnetic_order": "antiferromagnetic"}, "notes_on_the_results": {"notes": ["Electrons: 3.69 mₑ along b, 17.0 along a and 91 along c, with a harmonic mean of 8.80. Their density-of-states mass, with all bands and valleys, is 6.48 mₑ. At the edge's own wavevector, the next band of its spin lies 0.13 eV higher. Among the states within 0.1 eV of the edge, that vertical distance falls to about 0.07 eV.", "Holes: 7.84 mₑ along b, 880 at 14° from [101] and 3000 at 21° from c, with a harmonic mean of 23.3. Their density-of-states mass, with all bands and valleys, is 14.6 mₑ. At the edge's own wavevector, the next band of its spin lies 0.94 eV lower. Among the states within 0.1 eV of the edge, that vertical distance falls to about 0.83 eV.", "The gap of these bands, 0.71 eV, is well under HSE06's, 2.42, so their edges may be other states than the real ones, or have other shapes.", "The magnetic cell is twice as large as the crystal's primitive cell. That folds the bands, so the next band can be the same one, brought from another wavevector.", "The remaining notes are on the crystal's structure and ground state.", "The crystal's relaxation began in space group P-3m1 with 15 atoms in the primitive cell, and didn't keep that symmetry.", "The ground state's moments on plutonium are the spins alone, without the orbital moments that spin–orbit coupling brings. The real moments on plutonium, and their order, may be quite different, or they may vanish."], "on_the_method": {"known_error": "We have no test on magnets or on bands as narrow as its electrons' and holes', whose masses depend strongly on the functional, and whose real carriers often hop as small polarons."}}, "run_times": {"this_property": ["r²SCAN single point with band energies, 5 runs (30 atoms, 72 k-points, spin-polarised): from 86 s (bands at 36 k-points) to 21 min (bands at 320 k-points) on 16 vCPUs, summing to 46 min.", "BoltzTraP2, band interpolation and Boltzmann transport (30 atoms, 14 bands, 181 irreducible k-points): 4 s on 4 vCPUs (Intel Xeon).", "Together these used 12 vCPU-hours."]}}